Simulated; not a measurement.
{"formula": "Ba2MnHfSe5", "space_group": "Cmc2_1", "property": "magnetic ordering temperature, exchange couplings and magnons", "method": {"name": "r²SCAN linear response, with a classical Monte Carlo", "program": "The DFT code and UppASD 6.0.2", "known_error": "On insulators it came within a fifth of the measured ordering temperature for 10 of 16 in our first test, but within a quarter for only 3 of 11 in a second, where it gave 0.5 to 5 times the measured one."}, "notes": ["The spins are turned slightly, with all the electrons free to relax, and the energy is mapped on E = −Σ J e·e over pairs of unit vectors, so a positive J favours parallel spins.", "The magnons are from linear spin-wave theory without anisotropy.", "The response is on a k-mesh of 24 points, with 372 empty bands and a smearing of 0.05 eV.", "The Curie–Weiss temperature is much rougher than an ordering temperature, and can have the wrong sign where couplings compete.", "A coupling's neighbours are the number of such pairs that an atom of its first site has, on average.", "With the same couplings, quantum spins S would have mean-field and Curie–Weiss temperatures (S + 1)/S times as large as these classical ones.", "For Cr, Mn, Fe and Ni, r²SCAN's couplings are about 1.1 to 1.7 times too strong (judging by Alaei et al., arXiv:2504.15764). Classical spins order too low, which partly hides that in the temperature.", "The values leave out spin–orbit coupling.", "The remaining notes are on the crystal's structure and ground state.", "Without a U, the gap in r²SCAN+rVV10 of a compound with moments on an open d shell can be several times too narrow.", "r²SCAN+rVV10 can choose the wrong magnetic order, or give one to a crystal that really has none."], "caution": "Some of these results are doubtful; see the notes after them.", "values": {"neel_temperature_K": 26, "mean_field_temperature_K": 152, "curie_weiss_temperature_K": -152, "model_keeps_the_order": true, "magnon_bandwidth_meV": 16, "fastest_magnon_speed_km_per_s": 10, "slowest_magnon_speed_km_per_s": 0.56, "mean_spins_with_what_they_induce_μB": {"Mn": 4.93}, "chief_couplings": [{"pair": "Mn–Mn", "distance_Å": 4.14, "neighbours": 2, "spins": "opposed", "J_meV": -18.7}, {"pair": "Mn–Mn", "distance_Å": 8.09, "neighbours": 4, "spins": "opposed", "J_meV": -0.39}, {"pair": "Mn–Mn", "distance_Å": 9.48, "neighbours": 4, "spins": "half opposed", "J_meV": -0.23}]}, "structure": {"cell": {"a": 4.145, "b": 18.507, "c": 13.122}, "sites": [["Ba", "4a", 0, 0.1116, 0], ["Ba", "4a", 0, 0.1272, 0.3743], ["Mn", "4a", 0, 0.4386, 0.2429], ["Hf", "4a", 0, 0.2077, 0.6676], ["Se", "4a", 0, 0.0624, 0.6364], ["Se", "4a", 0, 0.2866, 0.0337], ["Se", "4a", 0, 0.3052, 0.3081], ["Se", "4a", 0, 0.3475, 0.6835], ["Se", "4a", 0, 0.5006, 0.4074]], "relaxed_in": "r²SCAN+rVV10", "starting_structure": "a calculated one from the Alexandria database"}, "ground_state": {"method": "r²SCAN+rVV10", "program": "dft", "energy_above_hull_meV_per_atom": 34, "magnetic_order": "antiferromagnetic"}, "notes_on_the_results": {"notes": ["In this calculation it is an insulator.", "All of one atom's couplings add up to: Mn +39.2 meV. In such a sum each counts as positive where it favours this order. The model fades them out between 7 and 14 Å, and each sum is of the faded ones, though the chief couplings are given whole. In the model, parallel spins lie 39 meV per spin above this order, with the structure held.", "In the model this order is stable against every small turn, so no spiral, canting or other order lies lower.", "In one direction its order has next to no stiffness, since its layers or chains are hardly coupled or since couplings cancel, and a lone layer or chain of such spins never quite orders. So the Monte Carlo's figure is only an estimate: the temperature at which the order spreads across the finite sample that was simulated, or across one of its layers. Whether and where the real crystal orders would depend on its anisotropy and on quantum fluctuations, which are left out."]}, "run_times": {"this_property": ["r²SCAN single point (36 atoms, 20 k-points, spin-polarised, light settings): 25 s on 16 vCPUs (AMD EPYC).", "r²SCAN single point with exchange couplings (36 atoms, 24 k-points, spin-polarised): 8.1 min on 32 vCPUs (AMD EPYC).", "UppASD, classical Heisenberg Monte Carlo temperature scan with the model's ground state and spin waves (4 spins and 92 couplings per cell, supercells of some thousands of spins): 37 s on 16 vCPUs (AMD EPYC).", "Together these used 4.6 vCPU-hours."]}}